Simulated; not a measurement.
{"formula": "UP2S6", "space_group": "P4_2/m", "property": "lattice thermal conductivity", "of": {"temperature_K": 600}, "method": {"name": "the phonons' Boltzmann equation with three-phonon, four-phonon and isotope scattering but none by spins, and wave-like tunnelling between branches, on forces from r²SCAN+rVV10", "program": "The DFT code, phono3py 4.13 and FourPhonon 1.3, with our own scripts for the force constants", "known_error": "In our test of r²SCAN near 300 K on 7 crystals with such strongly damped phonons, it was typically a factor of 1.4 from the measured value, and mostly too low. None of those was a metal or a magnet, or held hydrogen."}, "notes": ["The crystal is taken as perfectly ordered, and any mixing of its elements on one kind of site, as in a solid solution, would usually lower the conductivity, and greatly if their masses differ widely.", "The conductivity is a mean over directions, for the perfect lattice as it is at 0 K, whether or not that survives to this temperature.", "The force constants were fitted to the forces in 78 randomly displaced supercells, with Born charges found by perturbation theory with PBEsol+U, on the crystal as relaxed in that, with a U of 4 eV on uranium.", "The forces are those of the ferromagnetic state that was calculated, at 0 K. Heat that the spins carry is left out, and so is their scattering of phonons. That scattering would lower the lattice's part, above all where the spins are disordered. In our test at 300 K, MnF₂, MnO and MnTe, and NiO and Fe₂O₃ with a U, came out at 0.7 to 1.4 times their measured conductivities, but Cr₂O₃ at 3.4 times.", "The strongest bonds set the cubic forces' share, which says little of a loosely held atom.", "The carriers' medians are weighted by the heat that each mode carries, and that of the free path needn't be the product of the other two. These medians follow whichever modes still carry the heat, so more scattering can raise them.", "Branches are counted from the lowest at each wavevector.", "The phonons' mesh has 405 wavevectors, and a listed mode's share of the heat is that of all its equivalent wavevectors together. The modes nearest Γ also stand for the longer waves that the mesh misses, so their shares, and those of the lowest frequencies, depend on the mesh. The four-phonon rates are sampled at random, so the lifetime and share of a mode that is scattered mostly that way can be far off.", "Tunnelling between branches is in the conductivity, and is left out of the shares of the heat and of the medians.", "An element's sites are numbered in the order in which the structure lists them.", "The heat capacity and the diffusivity too are the vibrations' alone.", "Wavevectors q are in the reciprocal axes of the conventional cell.", "The vibrations are calculated without spin–orbit coupling, which can shift them with such heavy atoms.", "The remaining notes are on the crystal's structure and ground state.", "A partly filled 5f shell has several states in r²SCAN, and a calculation can end in one that is up to 0.1 eV per atom above the lowest, with another gap and another ranking of the magnetic orders.", "The ground state's moments on uranium are the spins alone, without the orbital moments that spin–orbit coupling brings. The real moments on uranium, and their order, may be quite different, or they may vanish.", "r²SCAN puts the filled 5f levels of uranium too high and the empty ones too low, so the real gap may be much wider than r²SCAN's.", "The ground state's two gaps alone don't show whether spin–orbit coupling has inverted the bands.", "With spin–orbit coupling a gap in r²SCAN+rVV10 is usually too narrow, unless the bands are inverted, so it needn't be nearer the real one than the gap without.", "r²SCAN+rVV10 can choose the wrong magnetic order, or give one to a crystal that really has none."], "caution": "Some of these results are doubtful; see the notes after them.", "values": {"conductivity_W_per_m_K": 1.1, "conductivity_by_axis_W_per_m_K": {"a": 0.99, "b": 0.99, "c": 1.3}, "isotopically_pure_conductivity_W_per_m_K": 1.1, "conductivity_in_100_nm_grains_W_per_m_K": 0.82, "conductivity_by_axis_within_one_100_nm_grain_W_per_m_K": {"a": 0.72, "b": 0.72, "c": 1.0}, "frequency_below_which_heat_is_carried_in_100_nm_grains_cm-1": {"50%": 33, "90%": 85}, "percent_of_heat_by_the_lowest_three_branches_in_100_nm_grains": 79, "lattice_thermal_diffusivity_mm2_per_s": 0.7, "isochoric_heat_capacity_MJ_per_m3_K": 1.56, "heat_carriers": {"median_free_path_nm": 32, "median_speed_km_per_s": 2.0, "median_lifetime_ps": 12, "percent_of_heat_capacity_that_carries_half_the_heat": 0.47}, "frequency_below_which_heat_is_carried_cm-1": {"50%": 30, "90%": 62}, "percent_of_heat_by_frequency_cm-1": {"0 to 20": 31, "20 to 40": 44, "40 to 60": 13, "60 to 80": 4, "80 to 100": 1, "100 to 120": 0, "120 to 140": 1, "140 to 160": 1, "160 to 180": 1, "over 180": 4}, "percent_of_heat_by_branch": {"1": 26, "2": 25, "3": 34, "4": 2, "5": 4, "6": 1, "7 to 54": 9}, "modes_that_carry_the_most_heat": [{"branch": 3, "at": "q = (1/9, 0, 0)", "equivalent_wavevectors": 4, "frequency_cm-1": 17, "speed_km_per_s": 3.1, "lifetime_ps": 50, "percent_of_heat": 7.2}, {"branch": 3, "at": "q = (1/9, 0, 1/5)", "equivalent_wavevectors": 8, "frequency_cm-1": 36, "speed_km_per_s": 4.0, "lifetime_ps": 12, "percent_of_heat": 6.2}, {"branch": 3, "at": "q = (1/9, 1/9, 1/5)", "equivalent_wavevectors": 8, "frequency_cm-1": 38, "speed_km_per_s": 3.6, "lifetime_ps": 9.8, "percent_of_heat": 3.6}, {"branch": 2, "at": "q = (1/9, 0, 1/5)", "equivalent_wavevectors": 8, "frequency_cm-1": 18, "speed_km_per_s": 2.0, "lifetime_ps": 26, "percent_of_heat": 3.5}, {"branch": 2, "at": "q = (1/9, 0, 0)", "equivalent_wavevectors": 4, "frequency_cm-1": 11, "speed_km_per_s": 2.0, "lifetime_ps": 57, "percent_of_heat": 3.5}, {"branch": 3, "at": "q = (0, 0, 1/5)", "equivalent_wavevectors": 2, "frequency_cm-1": 33, "speed_km_per_s": 4.6, "lifetime_ps": 14, "percent_of_heat": 3.1}, {"branch": 3, "at": "q = (1/9, 1/9, 0)", "equivalent_wavevectors": 4, "frequency_cm-1": 20, "speed_km_per_s": 2.5, "lifetime_ps": 34, "percent_of_heat": 3.0}, {"branch": 1, "at": "q = (1/9, 0, 0)", "equivalent_wavevectors": 4, "frequency_cm-1": 6, "speed_km_per_s": 1.1, "lifetime_ps": 140, "percent_of_heat": 2.8}], "heat_capacity_weighted_anharmonic_linewidth_percent_of_frequency": 4.7, "that_linewidth_without_four_phonon_scattering_percent": 3.2, "cubic_forces_at_classical_thermal_displacements_percent_of_harmonic": 22, "four_phonon_percent_of_heat_carrying_phonons_scattering": 18, "tunnelling_percent_of_conductivity": 13}, "structure": {"cell": {"a": 6.825, "c": 9.769}, "sites": [["U", "2e", 0, 0, 0.25], ["P", "4j", 0.0597, 0.3467, 0], ["S", "4j", 0.1831, 0.8271, 0], ["S", "8k", 0.218, 0.3203, 0.1731]], "relaxed_in": "r²SCAN+rVV10", "starting_structure": "a calculated one from the Materials Project"}, "ground_state": {"method": "r²SCAN+rVV10", "program": "dft", "energy_above_hull_meV_per_atom": 0, "magnetic_order": "ferromagnetic"}, "notes_on_the_results": {"notes": ["The conductivity would be 23% higher without four-phonon scattering, and unchanged in the relaxation-time approximation.", "Our own correction for the longest sound waves, which phono3py's mesh samples poorly, gives 14% of the conductivity.", "The grains' walls are taken to scatter every phonon. The conductivity in grains includes 0.15 W/(m K) of tunnelling, which was calculated again with the walls' scattering added to the modes' widths. The values by axis within one grain include tunnelling.", "Tunnelling isn't calculated again for the mean values without four-phonon scattering and with one isotope of each element, but is held at 0.15 W/(m K).", "By the fitted force constants, the lowest optical mode at Γ is 52 cm⁻¹, with 58% of its kinetic energy on S (55% on S2) and 41% on U; and the lowest mode of the waves that double the cell, at X, is 23 cm⁻¹, moving the atoms mostly perpendicular to c, with 59% of its kinetic energy on U and 33% on S (18% on S2 and 14% on S1). Under 40 cm⁻¹ the fit can be off by tens of cm⁻¹, and can hide a weak instability. A mode can be low because its atoms are heavy, so these shares needn't show which atom is held most loosely.", "At 600 K its phonons are strongly damped. Heat then also shifts their frequencies, which is left out, and can change the value by a third or more.", "The fitted force constants give no imaginary phonon.", "Its stability wasn't tested further by a spectrum from frozen waves."]}, "run_times": {"this_property": ["Drawing of randomly displaced supercells: 2 s on 4 vCPUs (AMD EPYC).", "r²SCAN+rVV10 single point, 82 runs (spin-polarised): from 39 s (54 atoms, 2×2×2 k-mesh) to 5.3 min (90 atoms, 12 k-points) on 16 vCPUs, summing to 2.4 h.", "PBEsol+U single point, 6 runs (18 atoms, spin-polarised): from 11 s (12 k-points, light settings) to 99 s (24 k-points) on 4 vCPUs (AMD EPYC), summing to 4.2 min.", "PBEsol+U single point (18 atoms, 24 k-points, spin-polarised): 86 s on 16 vCPUs (AMD EPYC).", "PBEsol+U search for the lowest filling of the orbitals, 3 runs (18 atoms, 8 k-points, spin-polarised, light settings): 25 s to 3.8 min each on 4 vCPUs (AMD EPYC), summing to 7.5 min.", "PBEsol+U relaxation, 4 runs (18 atoms, spin-polarised): from 2.5 min (36 k-points, 7 steps) to 3.4 min (24 k-points, 10 steps) on 16 vCPUs (AMD EPYC), summing to 12 min.", "PBEsol+U single point with band energies, 2 runs (18 atoms, 96 k-points, spin-polarised): 64 s (bands at 65 k-points) and 69 s (bands at 41 k-points) on 16 vCPUs (AMD EPYC).", "PBEsol+U DFPT permittivity and Born charges with their ground state (18 atoms, 36 k-points, 144-point k-mesh for the field's response in a reduced basis, spin-polarised): 5.0 min on 16 vCPUs (AMD EPYC).", "phono3py and FourPhonon, phonon Boltzmann transport with three-phonon scattering and randomly sampled four-phonon processes, after a fit of force constants to given forces (18 atoms, 405 three-phonon q-points): 3.5 min on 16 vCPUs (AMD EPYC).", "Together these used 46 vCPU-hours."]}}